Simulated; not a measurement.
{"formula": "HfFeP", "space_group": "Pnma", "property": "relaxed structure and formation energy", "method": {"name": "r²SCAN", "program": "dft", "known_error": "On magnetic metals in our tests, it missed measured formation enthalpies by 0.08 eV per atom and volumes by 2% on average. Its competing phases and elements may have used any of our builds. Put on one zero, their energies agreed within 0.13 meV per atom in nine of ten, but about one magnetic run in fifty ended in another state."}, "notes": ["A learned potential took the relaxation's first steps, and DFT finished it. No distortion of lower symmetry was looked for, except any that an order of spins or orbitals brings, so the crystal may be unstable against one.", "The values with spin–orbit coupling rest on a further run, with no atom moved and the spins started along c. All the others leave it out.", "The hull is built from a list of measured and predicted phases of these elements, in the same method. Most of those were relaxed by a learned potential and then loosely by DFT, which in a few left the potential's cell as it was.", "In our tests the cohesive energies of 22 transition metals missed by 0.4 eV per atom on average, and a compound carries its elements' errors in proportion.", "The states at the Fermi level are averaged over about 0.1 eV.", "The formation energy is relative to hcp Hf, ferromagnetic bcc Fe and black P (measured enthalpies usually start from red P or else from white P, which lies higher).", "r²SCAN puts the magnetic metals Cr, Fe and Co too low in energy beside many of their compounds, so one that has been made can seem unstable, most of all where that element is among its competing phases. In our tests, the formation energies of CoSb, Co₂P, Zr₂Co, HfCo₂, FeGe, FeSi and Cr₃Si lay about 0.1 to 0.2 eV per atom above measured ones, but those of Pt's alloys with Cr or Fe (CrPt₃, FePt, FePt₃ and Fe₃Pt) lay about as far below.", "r²SCAN can give a metal moments that are too large, or that the real one lacks, and can choose the wrong order."], "caution": "Some of these results are doubtful; see the notes after them.", "values": {"formation_energy_eV_per_atom": -0.956, "energy_above_hull_meV_per_atom": 19, "cohesive_energy_eV_per_atom": 5.76, "band_gap_eV": 0.0, "states_at_fermi_level_per_eV_per_atom": 0.39, "unenhanced_sommerfeld_coefficient_mJ_per_K2_per_mol_of_atoms": 0.92, "density_g_per_cm3": 10.46, "volume_Å3_per_atom": 14.05, "magnetic_order": "antiferromagnetic", "kind_of_order_is_decided_in_this_method": true, "net_moment_μB_per_formula_unit": 0.0, "formation_energy_with_spin_orbit_eV_per_atom": -0.956, "band_gap_with_spin_orbit_eV": 0.0, "states_at_fermi_level_with_spin_orbit_per_eV_per_atom": 0.39, "dimensions_of_bonding": 3, "is_polar": false, "nearest_neighbours_Å": {"Fe–P": 2.36, "Hf–P": 2.63}, "neighbours": {"Hf": "5 P (2 at 2.63, 2 at 2.65 and 1 at 2.69 Å), 6 Fe at 2.85 to 3.09 Å and 4 Hf (2 at 3.17 and 2 at 3.37 Å)", "Fe": "4 P (3 at 2.36 and 1 at 2.47 Å), 2 Fe at 2.63 Å and 6 Hf at 2.85 to 3.09 Å [FeP₄ tetrahedron, angles 98 to 118°]", "P": "4 Fe (3 at 2.36 and 1 at 2.47 Å) and 5 Hf (2 at 2.63, 2 at 2.65 and 1 at 2.69 Å)"}, "lowest_mixture_of_other_formulas": [{"formula": "HfP", "space_group": "P6_3/mmc", "share_of_atoms": 0.667, "formation_energy_eV_per_atom": -1.437, "structure_is_from": "the Materials Project"}, {"formula": "Fe", "share_of_atoms": 0.333}], "energy_above_that_mixture_meV_per_atom": 2}, "structure": {"cell": {"a": 6.339, "b": 3.553, "c": 7.484}, "sites": [["Hf", "4c", 0.032, 0.25, 0.1732], ["Fe", "4c", 0.1334, 0.25, 0.5642], ["P", "4c", 0.2677, 0.25, 0.8746]], "relaxed_in": "r²SCAN", "before_relaxation": {"source": "a calculated one from the Materials Project", "space_group": "Pnma", "cell": {"a": 6.206, "b": 3.712, "c": 6.948}, "sites": [["Hf", "4c", 0.015, 0.25, 0.1863], ["Fe", "4c", 0.1475, 0.25, 0.5625], ["P", "4c", 0.2815, 0.25, 0.8868]]}}, "notes_on_the_results": {"notes": ["Through its 5 P, Hf shares edges with 6 Hf and 6 Fe, and corners with 8 Hf (Hf–P–Hf 136 to 138°) and 8 Fe. Through its 4 P, Fe shares edges with 6 Hf and 2 Fe, and corners with 8 Hf and 8 Fe (Fe–P–Fe 98 to 131°).", "The crystal lies 19 meV per atom above another structure of this formula, one built by analogy with a form of HfRuP, in space group P-62m. That structure has a formation energy of −0.975 eV per atom and 14.0 Å³ per atom, and is listed with 9 atoms in its primitive cell. On its own mesh of k-points, that structure's gap is zero in r²SCAN (a full calculation may find another magnetic order, and a gap that differs by about 1 eV)."]}, "run_times": {"relaxation_and_ground_state": ["r²SCAN single point, 3 runs (12 atoms): from 13 s to 19 s (both of those: 60 k-points, spin-polarised) on 4 vCPUs (AMD EPYC), summing to 48 s.", "r²SCAN single point, 38 runs (spin-polarised): from 8 s (12 atoms, 270 k-points, light settings) to 81 s (48 atoms, 80 k-points, light settings) on 16 vCPUs, summing to 15 min.", "r²SCAN relaxation, 8 runs (spin-polarised): from 21 s (12 atoms, 240 k-points, 3 steps) to 46 s (12 atoms, 224 k-points, 7 steps) on 16 vCPUs (AMD EPYC), summing to 4.2 min.", "r²SCAN single point, 3 runs (12 atoms, 280 k-points, spin-polarised, light settings): 31 to 87 s each on 16 vCPUs, summing to 2.6 min.", "r²SCAN single point with band energies (12 atoms, 540 k-points, bands at 378 k-points, spin-polarised): 49 s on 16 vCPUs (AMD EPYC).", "r²SCAN single point with density of states (12 atoms, 108 k-points, 864-point k-mesh for the density of states, spin-polarised): 17 s on 16 vCPUs (AMD EPYC).", "r²SCAN+SOC single point with density of states (12 atoms, 108 k-points, 864-point k-mesh for the density of states): 3.7 min on 16 vCPUs (AMD EPYC).", "Together these used 7.1 vCPU-hours."]}}